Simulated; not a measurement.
{"formula": "C10H12O4", "space_group": "P2_1/c", "property": "orbital make-up of the electronic states", "method": {"name": "r²SCAN+rVV10, with Löwdin's projections of the states", "program": "our DFT code", "known_error": "In our tests on 61 crystals, our DFT code and VASP agreed within 0.05 eV on a centre and 1 point on a share nine times in ten, but another choice of orbitals often changes a share by 10 to 60% of itself, and typically moves a centre by 0.1 eV, or by 0.3 for an early metal's d and 0.7 for a metal's p."}, "notes": ["Our DFT code projects the states on free atoms' orbitals, made orthogonal by Löwdin's method, and our own script averages over energy, so counts and shares are approximate.", "A shell's centre is the mean energy of the middle 80% of its filled states, over all its element's atoms, and its marks are the means around their 10% and 90% points. Its count includes its share of the bonds, so a formally empty shell has one too.", "What a shell has below the lowest energy that is counted, as in the 2s bands of N, O and F, is left out, so its count can be short.", "Energies are from the valence-band top, and states are counted down to −12 eV. A shell may have gaps between its marks, so its centre is a mean and needn't be a level. Weight in a distant band can pull a mark far out, and the centre too.", "The shares of the highest filled and the lowest empty state are means over any states that are degenerate with them. Those within 0.3 eV can differ, since a flatter band nearby can outweigh that state.", "The rest of the states lies in shells that aren't named, such as most elements' outer s, or in no orbital, as between the atoms.", "The remaining notes are on the crystal's structure and ground state.", "In a crystal of molecules, the gap in r²SCAN+rVV10 was typically 35 to 45% narrower than by G₀W₀ in our tests."], "values": {"filled_shells": {"C 2p": {"electrons_per_atom": 2.7, "centre_eV": -4.1, "lower_mark_eV": -7.9, "upper_mark_eV": -1.2}, "H 1s": {"electrons_per_atom": 0.7, "centre_eV": -4.32, "lower_mark_eV": -8.7, "upper_mark_eV": -1.5}, "O 2p": {"electrons_per_atom": 4.5, "centre_eV": -3.07, "lower_mark_eV": -7.3, "upper_mark_eV": -0.2}}, "shares_within_0.3_eV_of_the_valence_band_top_percent": {"O 2p": 72, "C 2p": 23, "H 1s": 2, "the rest": 3}, "shares_within_0.3_eV_of_the_conduction_band_bottom_percent": {"C 2p": 52, "O 2p": 32, "H 1s": 10, "the rest": 5}, "shares_of_the_highest_filled_state_percent": {"O 2p": 66, "C 2p": 30, "H 1s": 2, "the rest": 3}, "shares_of_the_lowest_empty_state_percent": {"C 2p": 52, "O 2p": 32, "H 1s": 10, "the rest": 5}}, "structure": {"cell": {"a": 8.369, "b": 5.354, "c": 11.687, "beta": 124.03}, "sites": [["C", "4e", 0.0148, 0.0471, 0.3822], ["C", "4e", 0.0872, 0.1847, 0.6125], ["C", "4e", 0.1652, 0.1436, 0.5247], ["C", "4e", 0.3058, 0.1591, 0.0345], ["C", "4e", 0.454, 0.1368, 0.6035], ["H", "4e", 0.0147, 0.6592, 0.4324], ["H", "4e", 0.0912, 0.6959, 0.1736], ["H", "4e", 0.0823, 0.0066, 0.3269], ["H", "4e", 0.2042, 0.243, 0.7159], ["H", "4e", 0.2808, 0.0936, 0.9373], ["H", "4e", 0.3339, -0.0002, 0.1016], ["O", "4e", 0.3333, 0.5381, 0.0984], ["O", "4e", 0.3773, 0.6105, 0.8483]], "relaxed_in": "r²SCAN+rVV10", "starting_structure": "a measured one from the Crystallography Open Database"}, "ground_state": {"method": "r²SCAN+rVV10", "program": "our DFT code", "energy_above_hull_meV_per_atom": 193, "magnetic_order": "none"}, "notes_on_the_results": {"notes": ["The remaining notes are on the crystal's structure and ground state.", "Its volume ends 7% smaller than in the measured structure from which it began. The calculation leaves out thermal and zero-point expansion."]}, "run_times": {"this_property": ["Our DFT code, r²SCAN+rVV10 single point with density of states (52 atoms, 45 k-points, 462-point k-mesh for the density of states): 78 s on 16 vCPUs (Intel Xeon)."]}}